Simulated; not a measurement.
{"formula": "BaPdPtGa3", "space_group": "Cmcm", "property": "orbital make-up of the electronic states", "method": {"name": "r²SCAN, with Löwdin's projections of the states", "program": "our DFT code", "known_error": "In our tests on 61 crystals, our DFT code and VASP agreed within 0.05 eV on a centre and 1 point on a share nine times in ten, but another choice of orbitals often changes a share by 10 to 60% of itself, and typically moves a centre by 0.1 eV, or by 0.3 for an early metal's d and 0.7 for a metal's p."}, "notes": ["Our DFT code projects the states on free atoms' orbitals, made orthogonal by Löwdin's method, and our own script averages over energy, so counts and shares are approximate.", "A shell's centre is the mean energy of the middle 80% of its filled states, over all its element's atoms, and its marks are the means around their 10% and 90% points. Its count includes its share of the bonds, so a formally empty shell has one too.", "Energies are from the Fermi level, and states are counted down to −12 eV, or −17 for Ba 5p, Ga 4s and Ga 4p. A shell may have gaps between its marks, so its centre is a mean and needn't be a level. Weight in a distant band can pull a mark far out, and the centre too.", "Densities of states are of both spins, and are converged to about 5%, except beside narrow peaks and in dips. Those at the Fermi level are averaged over about 0.1 eV, so beside a steep edge they take in its tail.", "The rest of the states lies in shells that aren't named, such as most elements' outer s, or in no orbital, as between the atoms. Most metals' empty p shells aren't projected on, so their neighbours' counts and shares take in part of that weight.", "The empty d shell of Ba is projected on for the shares, and not for the counts.", "The d shell of Ba is wide enough to take in part of the neighbours' states, so its weight at the Fermi level can be too high.", "These states are calculated without spin–orbit coupling, which would split Ba 5p and Pt 5d."], "values": {"filled_shells": {"Ba 5p": {"electrons_per_atom": 5.9, "centre_eV": -13.96, "lower_mark_eV": -14.1, "upper_mark_eV": -13.6}, "Pd 4d": {"electrons_per_atom": 9.3, "centre_eV": -3.67, "lower_mark_eV": -4.9, "upper_mark_eV": -2.4}, "Pt 5d": {"electrons_per_atom": 9.0, "centre_eV": -3.78, "lower_mark_eV": -5.4, "upper_mark_eV": -2.4}, "Ga 4s": {"electrons_per_atom": 1.3, "centre_eV": -6.42, "lower_mark_eV": -8.6, "upper_mark_eV": -2.0}, "Ga 4p": {"electrons_per_atom": 2.2, "centre_eV": -2.84, "lower_mark_eV": -6.8, "upper_mark_eV": -0.4}}, "states_at_the_fermi_level_per_eV_per_atom": 0.43, "mean_states_per_eV_per_atom_in_ranges_from_the_fermi_level": {"−1.5 to 0 eV": 0.41, "−0.3 to 0 eV": 0.39, "0 to 0.3 eV": 0.42, "0 to 1.5 eV": 0.4}, "shares_at_the_fermi_level_percent": {"Ga 4p": 49, "Ba 5d": 24, "Pt 5d": 8, "Pd 4d": 7, "Ga 4s": 5, "the rest": 6}, "states_at_the_fermi_level_per_eV_per_atom_of_its_element": {"Ba 5d": 0.62, "Pd 4d": 0.19, "Pt 5d": 0.22, "Ga 4s": 0.044, "Ga 4p": 0.42}}, "structure": {"cell": {"a": 6.494, "b": 12.275, "c": 6.921}, "sites": [["Ba", "4c", 0, 0.2451, 0.25], ["Pd", "4c", 0, 0.9696, 0.25], ["Pt", "4c", 0, 0.5908, 0.25], ["Ga", "4c", 0, 0.78, 0.25], ["Ga", "8e", 0.2797, 0, 0]], "relaxed_in": "r²SCAN", "starting_structure": "a calculated one from the Alexandria database"}, "ground_state": {"method": "r²SCAN", "program": "our DFT code", "energy_above_hull_meV_per_atom": 100, "magnetic_order": "none"}, "notes_on_the_results": {"notes": ["Within 1.5 eV of the Fermi level the density of states, per eV and atom and averaged over about 0.1 eV, is highest (0.51) at −0.40 eV. Within 1.5 eV of the Fermi level it is lowest (0.32) at −1.35 eV."]}, "run_times": {"this_property": ["Our DFT code, r²SCAN single point with density of states, 2 runs (12 atoms, 180 k-points, 1,440-point k-mesh for the density of states): 55 to 81 s each on 16 vCPUs (Intel Xeon).", "Of these, the runs added for the analysis of the shells (methods run: r²SCAN) used 15 vCPU-minutes.", "Of these, the runs added for the analysis of the Fermi level (methods run: r²SCAN) used 22 vCPU-minutes.", "A calculation may also rest on runs that weren't added for it."]}}